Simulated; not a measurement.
{"reaction": "[Fe(NH₃)₂(H₂O)₄]²⁺ + NH₃ ⇌ [Fe(NH₃)₃(H₂O)₃]²⁺ + H₂O", "what": "Binding of NH₃, to give Fe(II) with 3 × ammonia, at a net charge of +2", "ligand": {"name": "ammonia", "as_a_neutral_molecule": "NH₃", "SMILES_without_its_movable_protons,_and_with_its_donors_numbered": "[NH3:1]"}, "about": "An equilibrium in water at 25 °C and infinite dilution, of the sort that decides what wet etches, cleans and polishes dissolve and keep in solution. A complex here has one central atom, and is given in its lowest form found, with whatever number of bound waters that has. Ions and ligands are crossed to fill series, so many of these species would really precipitate, polymerise or react further, or form too slowly to be seen, and none of that is considered.", "series": ["Binding of NH₃, to give M(II) with 3 × ammonia, at a net charge of +2", "Binding of L, with a charge of 0, to give Fe(II) with 3 × L, at a net charge of +2", "Binding of NH₃, to give Fe(II) with n × ammonia, at a net charge of +2"], "method": {"solvent": "There are two models of the water, both inside a continuum. The fuller one gives each solute 12 explicit outer waters, beyond any that are bound to its centre. The other has no outer waters. The continuum has no hydrogen bonds, and hydrates small or highly charged ions too weakly, so without outer waters a reaction that neutralises charge is often too favourable by many powers of ten.", "structures": "The learned potential OrbMol-v2, with a cheap continuum and corrections from DFT, searched the number of bound waters, the donors, the protons' places, the shape and the conformation. The lowest forms were then relaxed in B3LYP-D4 by PySCF, in C-PCM water with SMD's radii, with def2-SVP on H to F, def2-TZVP on heavier atoms (less the main groups' f functions), and diffuse functions on N, chalcogens and halogens. They were ranked by their free energy in ωB97M-V, the main method, less 8 kJ/mol for each bound water, which is our estimate of its gain from outer waters. The lowest was given outer waters, as were any close second and any likely form with one or two more bound waters, which may last only among outer ones. The lowest of those was then taken, by that method and the potential's vibrations, or by DFT's own where those were in doubt. It's used in every method. The model with no outer waters uses the form from which that cluster was begun, which needn't be its own lowest. Except under its clusters, a species is described below as it is with no outer waters.", "outer_waters": "The learned potential searched about 250 arrangements of the outer waters on that form, and B3LYP-D4 relaxed the whole of the likeliest cluster in which the solute keeps its protons and ligands. Its vibrations are from one-sided differences of DFT's forces, less the potential's estimate of their anharmonic error. A solute X has the chemical potential of X(H₂O)₁₂, less that of (H₂O)₁₂ at a twelfth of the liquid's concentration. One minimum so stands for the liquid's many arrangements. Bound waters may come off as it relaxes, which leaves more than 12 outer ones, and those further ones are subtracted at water's own chemical potential. The solute's conformation isn't searched again among the waters, so it may keep an inner hydrogen bond that they would really open. A free ligand, or an ion with only water's ligands, usually has the mean of two or three independent searches. Any CCSD(T) value with outer waters is ωB97M-V's, plus what CCSD(T) changes in the reaction without them, in which each proton is for this counted as H₃O⁺ less H₂O. There is none if a species has another form among the waters.", "free_energies": "All methods share the terms for nuclear motion: a rigid rotor with B3LYP-D4's unscaled harmonic vibrations, from differences of its forces, with Grimme's free-rotor entropy for modes under about 100 cm⁻¹. Small imaginary wavenumbers, which waters' nearly free turns often give, count as real. The terms include the spin's multiplicity and the symmetry number, which for a complex and its clusters is that of its donors on the nearest ideal polyhedron, halved if it's chiral and its ligand isn't. A linear complex has the whole molecule's, if that is larger. Other forms, conformers and orbital degeneracy aren't counted. Solutes are at 1 mol/L, and water is the pure liquid.", "energies": "Final energies are single points by PySCF, in the def2-TZVPD basis with density fitting, in SMD's continuum of water at 25 °C, with SMD18's radii for Br and I and at least 2 Å for each metal. Elements past Kr have def2's scalar-relativistic core potentials, and there is no other relativity, no spin–orbit coupling and no counterpoise correction. The second continuum is C-PCM, with 1.2 times the van der Waals radii (1.32 Å for H, and at least 2.4 Å for metals) and no surface tensions. The values in a vacuum are on the same structures. There most ions with two or more negative charges don't bind their last electrons, which only the basis holds in. Open shells are unrestricted. Several fillings of the centre's open shell were tried where its levels lie close.", "water": "With outer waters, a water molecule's chemical potential is the step from (H₂O)₁₂ to (H₂O)₁₃, by the means of about 16 searches of each. Without them, it's that of one molecule in the continuum, at 55.34 mol/L.", "properties": "Charges, spins and Wiberg's bond orders are of ωB97M-V's orbitals in SMD, in intrinsic atomic orbitals that are built on the free atoms' Hartree–Fock orbitals. The frontier levels are that calculation's too, where the lowest empty one is often a diffuse state, and the dipole is about the centre of mass.", "tests": "Of 464 species that were searched again with twice the starts, 13 came out over 14 kJ/mol lower with outer waters, which is 2.5 powers of ten in a constant, and 13 as much higher. The largest fall was 25 kJ/mol. Of 925 searches of outer waters on ions that had several, 1 ended over 25 kJ/mol above their middle one, or the lower of two. Such a stray is left out, but wouldn't be noticed in a complex with a ligand, which nearly always has only one. In 189 reactions with no outer waters, ωB97M-V/def2-QZVPPD was 2.9 kJ/mol from the main method on average (4.2% of their free energies' mean size). In 189 reactions with no outer waters, ωB97M-V by Psi4 was 0.9 kJ/mol from the main method on average (1.3% of their free energies' mean size).", "runs": "The runs below include those on rival forms, whose warnings needn't apply to the forms that are used."}, "results": [{"model": "with 12 outer waters", "equation": "[Fe(NH₃)₂(H₂O)₄]²⁺ + NH₃ ⇌ [Fe(NH₃)₃(H₂O)₃]²⁺ + H₂O", "known_error": "Against 553 binding constants that were measured, or follow from measured constants, ωB97M-V's values with 12 outer waters were 2.5 powers of ten off on average (50% of their mean size), with a mean error of +1.8. The other methods' average misses were: PBE0-D3(BJ) 3.3, r²SCAN-D4 2.9, CCSD(T) 2.5 (on 131). Between like-charged cases that differ only in the ion or the ligand, the 2741 changes were off by 67% of their measured mean size, and 92% of the 1754 of a power of ten or more had the right sign. Within one oxidation state, the 2708 changes were off by 67% of their measured mean size, and 92% of the 1736 of a power of ten or more had the right sign. The check of ωB97M-V, whose marks were 2 powers of ten, 50% and 85%, was missed. For the 270 with a ligand that we class, like this one, as binding by one donor, the mean error was +0.3, with a standard deviation of 1.9. For the 78 with this case's charges, the mean error was +2.4, with a standard deviation of 1.8. For the 8 with this ion, the mean error was +4.6, with a standard deviation of 3.8. For the 23 with this ligand, the mean error was +1.3, with a standard deviation of 1.1.", "scatter": "Independent searches of one solute's outer waters scatter by about 6 kJ/mol, which here is a standard deviation of about 1.5 in the value.", "log₁₀ K of binding": {"ωB97M-V": 3.3, "PBE0-D3(BJ)": 3.5, "r²SCAN-D4": 3.0}, "agreement": "The 3 methods agree in sign, and span 0.5, or 15% of ωB97M-V's value. They share the structures and the model of the water, whose errors aren't in that spread."}, {"model": "with no outer waters", "equation": "[Fe(NH₃)₂(H₂O)₄]²⁺ + NH₃ ⇌ [Fe(NH₃)₃(H₂O)₃]²⁺ + H₂O", "known_error": "Against 553 binding constants that were measured, or follow from measured constants, ωB97M-V's values with no outer waters were 9.3 powers of ten off on average (185% of their mean size), with a mean error of +9.3. The other methods' average misses were: PBE0-D3(BJ) 10.0, r²SCAN-D4 10.1, LC-ωPBE-D3(BJ) 10.4, CCSD(T) 9.1 (on 188). Between like-charged cases that differ only in the ion or the ligand, the 2741 changes were off by 121% of their measured mean size, and 93% of the 1754 of a power of ten or more had the right sign. Within one oxidation state, the 2708 changes were off by 120% of their measured mean size, and 93% of the 1736 of a power of ten or more had the right sign. The check of ωB97M-V, whose marks were 2 powers of ten, 50% and 85%, was missed. For the 270 with a ligand that we class, like this one, as binding by one donor, the mean error was +6.9, with a standard deviation of 5.1. For the 78 with this case's charges, the mean error was +4.3, with a standard deviation of 3.5. For the 8 with this ion, the mean error was +8.9, with a standard deviation of 8.7. For the 23 with this ligand, the mean error was +3.0, with a standard deviation of 1.5.", "log₁₀ K of binding": {"ωB97M-V": 3.7, "PBE0-D3(BJ)": 4.4, "r²SCAN-D4": 3.8, "LC-ωPBE-D3(BJ)": 4.6}, "agreement": "The 4 methods agree in sign, and span 0.9, or 24% of ωB97M-V's value. They share the structures and the model of the water, whose errors aren't in that spread.", "in_another_continuum": {"ωB97M-V in C-PCM": 3.5}}], "free_energy's_parts_kJ_per_mol": {"ωB97M-V energy in a vacuum": -34.3, "ωB97M-V SMD solvation": 4.6, "B3LYP-D4 nuclear motion, with spin and symmetry": 8.7, "total with no outer waters": -21.0, "ωB97M-V change to the model with outer waters": 2.1, "total with 12 outer waters": -18.8}, "species": [{"species": "[Fe(NH₃)₂(H₂O)₄]²⁺", "spin": "quintet", "spins_tried": ["quintet"], "ωB97M-V_⟨S²⟩": 6.006, "coordination_number": 6, "shape": "octahedral", "opposite_each_other": ["H₂O and H₂O", "H₂O and H₂O", "NH₃ and NH₃"], "bonds_to_the_centre": [{"donor": "NH₃", "B3LYP-D4_lengths_Å": [2.158, 2.16], "ωB97M-V_bond_orders": [0.22, 0.22]}, {"donor": "H₂O", "B3LYP-D4_lengths_Å": [2.204, 2.205, 2.205, 2.208], "ωB97M-V_bond_orders": [0.14, 0.14, 0.14, 0.14]}], "ωB97M-V_charges_e": {"Fe": 1.42, "NH₃, on average": 0.13, "H₂O, on average": 0.08}, "ωB97M-V_spin_on_the_centre": 3.79, "most_positive_proton": {"on": "O", "ωB97M-V_charge_e": 0.432, "B3LYP-D4_bond_length_Å": 0.971}, "ωB97M-V_levels_eV": {"highest filled": -8.738, "lowest empty": 0.398}, "ωB97M-V_dipole_D": 3.23, "ωB97M-V_SMD_solvation_energy_kJ_per_mol": -849.3, "B3LYP-D4_zero_point_energy_kJ_per_mol": 451.1, "symmetry_number": 8, "searched": {"relaxations by the learned potential": 352, "constitutions ranked by DFT": 16, "forms that DFT began to relax": 10}, "other_forms": [{"form": "[Fe(NH₃)₂(H₂O)₃]²⁺", "spin": "quintet", "shape": "trigonal bipyramidal", "donors": {"NH₃": 2, "H₂O": 3}, "free_energy_above_it_with_no_outer_waters_kJ_per_mol": {"ωB97M-V": 8.9, "PBE0-D3(BJ)": 4.2, "r²SCAN-D4": 8.7, "LC-ωPBE-D3(BJ)": 2.1}}], "its_clusters_with_outer_waters": [{"hydrogen_bonds_given_to_the_outer_waters": 8, "hydrogen_bonds_taken_from_them": 3, "ωB97M-V_charge_on_them_e": 0.38, "B3LYP-D4_bonds_to_the_centre_Å": {"NH₃": [2.17, 2.174], "H₂O": [2.188, 2.218, 2.221, 2.221]}, "ωB97M-V_chemical_potential_less_that_with_no_outer_waters_kJ_per_mol": -7.4}]}, {"species": "NH₃", "spin": "singlet", "most_positive_proton": {"on": "N", "ωB97M-V_charge_e": 0.304, "B3LYP-D4_bond_length_Å": 1.023}, "ωB97M-V_most_negative_donor's_charge_e": -0.91, "ωB97M-V_levels_eV": {"highest filled": -10.225, "lowest empty": 1.528}, "ωB97M-V_dipole_D": 2.06, "ωB97M-V_SMD_solvation_energy_kJ_per_mol": -13.8, "B3LYP-D4_zero_point_energy_kJ_per_mol": 88.7, "symmetry_number": 3, "searched": {"relaxations by the learned potential": 88, "constitutions ranked by DFT": 1, "forms that DFT began to relax": 1}, "its_clusters_with_outer_waters": [{"hydrogen_bonds_given_to_the_outer_waters": 0, "hydrogen_bonds_taken_from_them": 1, "ωB97M-V_charge_on_them_e": -0.11, "ωB97M-V_chemical_potential_less_that_with_no_outer_waters_kJ_per_mol": 13.4}, {"hydrogen_bonds_given_to_the_outer_waters": 0, "hydrogen_bonds_taken_from_them": 1, "ωB97M-V_charge_on_them_e": -0.12, "ωB97M-V_chemical_potential_less_that_with_no_outer_waters_kJ_per_mol": 7.4}, {"hydrogen_bonds_given_to_the_outer_waters": 1, "hydrogen_bonds_taken_from_them": 1, "ωB97M-V_charge_on_them_e": -0.1, "ωB97M-V_chemical_potential_less_that_with_no_outer_waters_kJ_per_mol": 12.0}]}, {"species": "[Fe(NH₃)₃(H₂O)₃]²⁺", "spin": "quintet", "spins_tried": ["quintet", "singlet"], "ωB97M-V_⟨S²⟩": 6.006, "coordination_number": 6, "shape": "octahedral", "opposite_each_other": ["H₂O and H₂O", "H₂O and NH₃", "NH₃ and NH₃"], "bonds_to_the_centre": [{"donor": "NH₃", "B3LYP-D4_lengths_Å": [2.177, 2.178, 2.194], "ωB97M-V_bond_orders": [0.21, 0.21, 0.2]}, {"donor": "H₂O", "B3LYP-D4_lengths_Å": [2.223, 2.224, 2.235], "ωB97M-V_bond_orders": [0.13, 0.13, 0.13]}], "ωB97M-V_charges_e": {"Fe": 1.4, "NH₃, on average": 0.12, "H₂O, on average": 0.08}, "ωB97M-V_spin_on_the_centre": 3.79, "most_positive_proton": {"on": "O", "ωB97M-V_charge_e": 0.43, "B3LYP-D4_bond_length_Å": 0.971}, "ωB97M-V_levels_eV": {"highest filled": -8.558, "lowest empty": 0.477}, "ωB97M-V_dipole_D": 1.91, "ωB97M-V_SMD_solvation_energy_kJ_per_mol": -827.7, "B3LYP-D4_zero_point_energy_kJ_per_mol": 486.0, "symmetry_number": 2, "searched": {"relaxations by the learned potential": 704, "constitutions ranked by DFT": 21, "forms that DFT began to relax": 17}, "other_forms": [{"form": "[Fe(NH₃)₃(H₂O)₂]²⁺", "spin": "quintet", "shape": "trigonal bipyramidal", "donors": {"NH₃": 3, "H₂O": 2}, "free_energy_above_it_with_no_outer_waters_kJ_per_mol": {"ωB97M-V": 10.1, "PBE0-D3(BJ)": 5.0, "r²SCAN-D4": 8.7, "LC-ωPBE-D3(BJ)": 2.8}}, {"form": "[Fe(NH₃)₃(H₂O)₃]²⁺", "spin": "singlet", "shape": "octahedral", "donors": {"NH₃": 3, "H₂O": 3}, "free_energy_above_it_with_no_outer_waters_kJ_per_mol": {"ωB97M-V": 80.6, "PBE0-D3(BJ)": 126.0, "r²SCAN-D4": 84.7, "LC-ωPBE-D3(BJ)": 97.1}}], "B3LYP-D4_harmonic_wavenumbers_cm⁻¹": "54 68 72 76 84 91 96 103 115 126 131 133 138 144 151 221 231 261 312 327 338 341 349 362 458 476 485 498 516 521 544 547 556 1185 1190 1196 1578 1579 1581 1585 1585 1588 1588 1590 1592 3450 3451 3452 3560 3561 3562 3563 3563 3566 3756 3756 3757 3832 3833 3834", "B3LYP-D4_atoms_Å": "Fe 0.000 0.000 0.000; N 2.168 -0.126 -0.314; H 2.434 -0.877 -0.956; H 2.685 -0.291 0.554; H 2.546 0.738 -0.712; N -0.023 -2.069 0.681; H 0.287 -2.721 -0.044; H 0.576 -2.232 1.495; H -0.966 -2.358 0.951; N -0.161 2.069 -0.658; H 0.725 2.431 -1.020; H -0.441 2.695 0.102; H -0.850 2.192 -1.405; O 0.198 0.730 2.091; O -2.208 0.046 0.348; O -0.396 -0.697 -2.073; H -1.329 -0.779 -2.326; H -0.220 0.193 2.784; H -2.761 0.170 -0.439; H 0.020 -0.198 -2.794; H 1.097 0.905 2.412; H -2.523 0.707 0.985", "its_clusters_with_outer_waters": [{"hydrogen_bonds_given_to_the_outer_waters": 8, "hydrogen_bonds_taken_from_them": 2, "ωB97M-V_charge_on_them_e": 0.35, "B3LYP-D4_bonds_to_the_centre_Å": {"NH₃": [2.18, 2.183, 2.208], "H₂O": [2.218, 2.231, 2.256]}, "ωB97M-V_chemical_potential_less_that_with_no_outer_waters_kJ_per_mol": -3.4}], "the_first_cluster's_B3LYP-D4_atoms_Å": "Fe 0.000 0.000 0.000; N 2.203 0.139 0.061; H 2.668 -0.537 -0.549; H 2.560 -0.018 1.009; H 2.533 1.063 -0.229; N 0.122 -2.151 0.352; H 0.624 -2.615 -0.409; H 0.598 -2.410 1.221; H -0.804 -2.582 0.395; N -0.268 2.125 -0.409; H 0.600 2.587 -0.687; H -0.623 2.626 0.407; H -0.934 2.292 -1.166; O -0.143 0.369 2.196; O -2.252 -0.091 -0.098; O 0.084 -0.406 -2.179; H -0.831 -0.373 -2.530; H -0.709 -0.313 2.640; H -2.508 0.006 -1.046; H 0.555 0.325 -2.650; H 0.752 0.244 2.598; H -2.689 0.669 0.374; O -1.557 -1.661 3.337; H -2.101 -1.497 4.122; H -2.177 -1.972 2.625; O -1.399 2.687 2.914; H -0.867 3.455 2.655; H -0.849 1.897 2.684; O 0.983 -2.731 3.388; H 1.130 -3.389 4.083; H 0.042 -2.450 3.478; O -1.401 2.548 -3.673; H -1.643 2.777 -4.583; H -0.463 2.222 -3.720; O -3.418 1.962 1.218; H -3.643 2.683 0.611; H -2.720 2.332 1.816; O -2.560 0.219 -2.800; H -2.270 1.090 -3.171; H -3.205 -0.148 -3.422; O 1.180 1.707 -3.479; H 1.705 1.564 -4.301; H 1.567 2.494 -3.024; O 2.581 1.285 -5.825; H 2.351 0.433 -6.228; H 3.542 1.241 -5.699; O 2.299 -0.350 3.181; H 2.584 -0.007 4.041; H 1.937 -1.254 3.363; O -3.036 -2.357 1.188; H -2.864 -1.537 0.660; H -3.999 -2.414 1.278; O 1.961 4.059 -2.300; H 1.053 4.445 -2.239; H 2.310 4.075 -1.396; O -0.664 4.922 -2.389; H -1.028 4.107 -2.810; H -1.084 4.961 -1.517"}], "run_times": ["a search by a learned potential (OrbMol-v2, with a cheap continuum), with single points by B3LYP-D4 in C-PCM water in PySCF, 5 runs (3 to 24 atoms): 18 to 301 s each on 8 vCPUs (AMD EPYC, Intel Xeon).", "relaxation of the likeliest forms by B3LYP-D4 in C-PCM water, in PySCF, 5 runs (15 to 24 atoms): 126 to 1,349 s each on 8 vCPUs (AMD EPYC, Intel Xeon).", "a search by a learned potential (OrbMol-v2, with a cheap continuum), with single points and forces by B3LYP-D4 in C-PCM water in PySCF, 3 runs (22 to 24 atoms): 349 to 586 s each on 8 vCPUs (AMD EPYC).", "relaxation of the likeliest forms by B3LYP-D4 in C-PCM water, in PySCF, 2 runs (3 to 4 atoms): 17 to 23 s each on 4 vCPUs (AMD EPYC).", "vibrations by B3LYP-D4 in C-PCM water, in PySCF, 2 runs (3 to 4 atoms): 5 to 7 s each on 4 vCPUs (AMD EPYC).", "def2-TZVPD single points in PySCF, in four functionals in SMD water, and in ωB97M-V also in C-PCM and a vacuum, 16 runs (3 to 22 atoms): 11 to 538 s each on 4 vCPUs (AMD EPYC).", "vibrations by B3LYP-D4 in C-PCM water, in PySCF, 5 runs (18 to 22 atoms): 234 to 543 s each on 16 vCPUs (AMD EPYC, Intel Xeon).", "a search of outer waters by a learned potential (OrbMol-v2, with a cheap continuum), 5 runs (40 to 58 atoms): 514 to 1,087 s each on 32 vCPUs (AMD EPYC).", "relaxation with outer waters by B3LYP-D4 in C-PCM water, in PySCF, 5 runs (40 to 58 atoms): 252 to 1,463 s each on 16 vCPUs (AMD EPYC, Intel Xeon).", "vibrations with outer waters by B3LYP-D4 in C-PCM water, in PySCF, 9 runs (40 to 58 atoms): 763 to 2,981 s each on 32 vCPUs (AMD EPYC, Intel Xeon).", "def2-TZVPD single points in PySCF, in three functionals in SMD water, 2 runs (57 to 58 atoms): 1,605 to 1,746 s each on 16 vCPUs (AMD EPYC).", "def2-TZVPD single points in PySCF, in three functionals in SMD water, 3 runs (40 atoms): 663 to 699 s each on 8 vCPUs (AMD EPYC)."]}